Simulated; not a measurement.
{"formula": "Ce3Pb5Sn2", "space_group": "Cmmm", "property": "magnetic ground state among collinear orders", "method": {"name": "r²SCAN", "program": "dft", "known_error": "On compounds of Ce, Yb and the actinides in our tests, it told rightly whether a magnet has a net moment or is an antiferromagnet in 29 of 41, and gave moments to 30 of 43 that have no magnetic order. Its competing phases and elements may have used any of our builds. Put on one zero, their energies agreed within 0.13 meV per atom in nine of ten, but about one magnetic run in fifty ended in another state."}, "notes": ["The moments are spins alone, and a site's is that within a sphere whose radius is about 0.4 of its atom's shortest bond.", "A label such as Ce1 counts that element's sites, in the structure's order.", "The values with spin–orbit coupling rest on a further run, with no atom moved and the spins started along c. All the others leave it out. A small change in Ce's spin doesn't show that the coupling matters little.", "The polarisation is averaged over about 0.1 eV.", "r²SCAN leaves the 4f electron of trivalent Ce at the Fermi level, which can make an insulator a metal. A partly filled 4f shell has several states in r²SCAN, and a calculation can end in one that is up to 0.1 eV per atom above the lowest.", "r²SCAN can give a metal moments that are too large, or that the real one lacks, and can choose the wrong order.", "The moment on Ce is the spin alone, without the orbital moment, which opposes the spin and is usually larger."], "caution": "Some of these results are doubtful; see the notes after them.", "values": {"magnetic_order": "ferrimagnetic", "kind_of_order_is_decided_in_this_method": false, "net_moment_μB_per_formula_unit": 1.16, "magnetisation_T": 0.046, "site_moments_μB": {"Ce1": -1.02, "Ce2": 1.05}, "spin_polarisation_at_fermi_level_percent": 1, "with_spin_orbit": {"sizes_of_spin_moments_μB": {"Ce": 1.02}, "net_spin_moment_μB_per_formula_unit": 1.15}, "without_it_on_the_same_k_points": {"sizes_of_spin_moments_μB": {"Ce": 1.04}, "net_spin_moment_μB_per_formula_unit": 1.18}, "list_of_orders": [{"order": "the ground state's order (spins opposed in none of the Ce2–Ce2 pairs at 4.00 Å, none of the Ce1–Ce1 pairs at 4.81 Å and all of the Ce1–Ce2 pairs at 4.97 Å)", "energy_meV_per_magnetic_atom": -3.7}, {"order": "spins opposed in none of the Ce2–Ce2 pairs at 4.00 Å, all of the Ce1–Ce1 pairs at 4.81 Å and all of the Ce1–Ce2 pairs at 4.97 Å", "energy_meV_per_magnetic_atom": -1.5}, {"order": "parallel spins", "energy_meV_per_magnetic_atom": 0}, {"order": "spins opposed in all of the Ce2–Ce2 pairs at 4.00 Å, none of the Ce1–Ce1 pairs at 4.81 Å and all of the Ce1–Ce2 pairs at 4.97 Å", "energy_meV_per_magnetic_atom": 0.8}]}, "structure": {"cell": {"a": 4.616, "b": 26.542, "c": 4.801}, "sites": [["Ce", "2a", 0, 0, 0], ["Ce", "4i", 0, 0.1881, 0], ["Pb", "2c", 0.5, 0, 0.5], ["Pb", "4i", 0, 0.4046, 0], ["Pb", "4j", 0, 0.0979, 0.5], ["Sn", "4j", 0, 0.2875, 0.5]], "relaxed_in": "r²SCAN", "starting_structure": "a calculated one from the Open Quantum Materials Database"}, "ground_state": {"method": "r²SCAN", "program": "dft", "energy_above_hull_meV_per_atom": 0}, "notes_on_the_results": {"notes": ["By their coarse meshes of k-points, the list's energies can be several meV off.", "The magnetic order is undecided, since the lowest states are too close to rank with confidence. One of them has opposed spins and no net moment, and the values are for another. Spins are parallel out to 4.80 Å, and opposed in all of the Ce1–Ce2 pairs at 4.99 Å and in none of the Ce2–Ce2 pairs at 6.26 Å.", "This is the lowest state found from 14 collinear starts. The list's distances and energies, per Ce, are from rougher runs with fewer k-points, on the structure relaxed from parallel spins. With the two compared states relaxed and with the full k-points, this state lies 3.0 meV per Ce below parallel spins. The list leaves out further states, from +0.5 up."]}}